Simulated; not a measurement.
{"material": "amorphous Ti₅₁Nb₃₉Si₁₀ oxide", "family": "optical oxide films and glasses", "design": {"base": "Ti", "second": "Si", "second_percent": 10, "third": "Nb", "third_percent": 39, "fourth": null, "fourth_percent": 0}, "nominal_atomic_percent": {"Nb": 12.21, "O": 68.7, "Si": 3.13, "Ti": 15.96}, "method": "One cell of this glass, which learned potentials quenched from the melt and DFT then relaxed. One cell's values scatter about the glass's. Springs kept the hot anions from pairing. So fast a quench leaves more disorder than a real glass has, and the composition may really crystallise or unmix. VASP then calculated the cells in r²SCAN+rVV10 at one k-point, without spin. A cell counts as relaxed if no force is over 0.15 eV/Å. A learned potential proposes how the ions follow a strain or a field, and directions in which it slides are pinned. That can leave one cell's modulus a fifth too high. The moduli are Voigt's averages, an upper bound. Neighbours are counted within 1.32 times the cation's usual distance to its three nearest anions, and their means are over the cations. The mean bond length averages each kind of bond's median. The formation energy is from the elements' crystals and molecules, whose runs had their own cutoff and k-meshes, with no correction. The electrons' responses are plain r²SCAN's. The spectrum is of independent electrons on a finer mesh, with the empty bands raised by HSE06's shift. Tauc's line is fitted where α is 30,000 to 200,000 per cm, and no gap is given where it ends well below the cells' lowest transitions. The index is at 633 nm, from ε∞ in a finite field, with that spectrum's dispersion.", "check_against_measurements": {"summary": "Against measurements on dense films and bulk glasses of oxides and oxynitrides, this method's mean error, and its root-mean-square error in a change, were: density 1% low and 5% (45 cases); Young's modulus 18% low and 21% (29 cases); index 1% high and 3% (34 cases); dielectric constant κ 3% low and 37% (76 cases); Tauc gap 13% low and 23% (31 cases, and 1 with no value). Over amorphous materials of all sorts, they were 1% high and 2% for 50 bond lengths, and 1% high and 13% for 53 coordination numbers. No formation energy or thermal conductivity was compared.", "properties": {"density": {"bar": "met", "least_change_taken_as_resolved": "12%"}, "Young's modulus": {"bar": "missed, with an error in a change of 21% (23% among films), against a bar of 11% and 64% for predicting no change", "least_change_taken_as_resolved": "26%"}, "refractive index": {"bar": "missed, with an error in a change of 4.1% among films, against a bar of 3.5% and 19% for predicting no change", "least_change_taken_as_resolved": "7%"}, "dielectric constant κ": {"bar": "missed, with an error in a change of 37% (45% among films), against a bar of 15% and 90% for predicting no change", "least_change_taken_as_resolved": "57%"}, "Tauc gap": {"bar": "missed, with an error in a change of 23%, against a bar of 9% and 39% for predicting no change", "least_change_taken_as_resolved": "26%"}, "mean bond length": {"bar": "missed, with an error in a change of 2.7% among films, against a bar of 2% and 22% for predicting no change", "least_change_taken_as_resolved": "4%"}, "mean coordination number": {"bar": "missed, with an error in a change of 13% (15% among films), against a bar of 10% and 69% for predicting no change", "least_change_taken_as_resolved": "17%"}}}, "atoms_in_the_cell": {"Nb": 12, "O": 68, "Si": 3, "Ti": 16}, "density_g_per_cm3": 4.056, "youngs_modulus_gpa": 91.311, "mean_coordination": 5.387, "mean_bond_length_angstrom": 1.94, "formation_energy_ev_per_atom": -3.048, "static_dielectric_constant": 21.708, "refractive_index": 2.236, "tauc_gap_ev": 4.152, "bulk_modulus_gpa": 81.614, "shear_modulus_gpa": 34.758, "electronic_dielectric_constant": 4.725, "hse06_gap_between_levels_at_gamma_ev": 4.198, "failures": [], "structure_from_the_learned_potential": {"cubic_cell_side_angstrom": 10.787, "positions_angstrom": {"Nb": [[3.796, 3.381, 6.748], [0.892, 6.823, 9.452], [3.807, 0.549, 10.041], [6.641, 2.985, 4.558], [4.041, 8.009, 7.557], [2.573, 2.521, 1.665], [9.36, 7.881, 4.702], [6.058, 6.687, 4.616], [6.936, 9.919, 4.586], [10.23, 8.36, 1.246], [0.858, 9.501, 6.04], [0.093, 4.864, 3.987]], "O": [[7.633, 6.552, 10.032], [0.866, 7.138, 0.746], [9.974, 7.435, 2.807], [6.804, 10.209, 2.552], [0.362, 0.741, 6.28], [6.378, 3.064, 10.561], [1.071, 3.228, 0.678], [2.663, 0.639, 0.903], [10.427, 4.624, 2.226], [3.233, 2.615, 10.351], [7.01, 2.555, 2.649], [2.696, 3.108, 3.681], [3.863, 9.454, 10.237], [1.363, 1.416, 2.783], [2.672, 8.362, 6.026], [8.75, 9.504, 3.95], [9.846, 8.889, 6.284], [7.486, 3.868, 7.956], [10.066, 0.336, 9.129], [4.804, 7.278, 9.193], [1.595, 10.567, 4.463], [8.331, 8.354, 1.041], [0.772, 2.454, 8.825], [1.307, 5.396, 5.495], [9.442, 5.795, 4.779], [7.259, 10.517, 6.384], [1.803, 5.915, 3.176], [7.367, 9.173, 8.914], [6.91, 6.786, 2.988], [8.233, 3.079, 5.322], [7.649, 1.253, 8.78], [2.068, 4.322, 7.763], [4.625, 2.433, 1.771], [8.456, 6.422, 7.473], [4.688, 3.689, 8.371], [2.345, 7.692, 8.818], [10.091, 7.975, 9.792], [6.19, 0.967, 4.33], [10.172, 4.19, 6.947], [7.558, 7.778, 5.389], [5.933, 8.217, 0.599], [8.013, 4.771, 1.186], [5.012, 6.964, 6.488], [0.612, 7.935, 4.748], [2.597, 2.04, 6.116], [5.579, 0.247, 0.589], [2.156, 5.438, 10.241], [5.231, 1.076, 8.787], [2.516, 8.613, 2.994], [6.829, 5.129, 5.415], [0.146, 3.079, 4.529], [9.244, 2.522, 10.568], [10.427, 5.099, 10.043], [5.434, 4.328, 3.458], [4.143, 6.61, 3.962], [3.772, 4.716, 5.551], [4.937, 9.598, 7.555], [0.401, 6.398, 7.699], [0.426, 9.825, 1.687], [1.134, 9.661, 7.807], [3.237, 4.496, 1.708], [2.535, 0.581, 8.776], [5.535, 8.793, 4.528], [3.926, 0.121, 2.98], [8.374, 0.121, 0.287], [5.642, 5.488, 0.994], [5.422, 2.677, 6.035], [3.591, 7.264, 0.879]], "Si": [[0.784, 4.991, 6.973], [4.541, 8.017, 10.599], [8.864, 1.105, 9.895]], "Ti": [[2.422, 7.463, 4.297], [2.137, 10.407, 2.592], [3.658, 4.721, 3.632], [0.72, 0.766, 8.139], [7.104, 6.486, 1.054], [1.395, 1.72, 4.752], [9.739, 4.106, 0.523], [8.4, 4.731, 6.696], [2.373, 6.067, 1.222], [5.443, 0.864, 2.427], [8.407, 7.563, 8.873], [6.204, 3.767, 1.421], [6.575, 10.526, 8.026], [6.275, 2.804, 8.822], [7.043, 9.804, 0.825], [1.827, 3.564, 9.728]]}}, "structure_relaxed_by_dft": {"cubic_cell_side_angstrom": 10.772, "positions_angstrom": {"Nb": [[3.835, 3.322, 6.73], [0.868, 6.857, 9.44], [3.819, 0.539, 10.015], [6.647, 2.969, 4.557], [4.021, 7.99, 7.567], [2.574, 2.494, 1.66], [9.347, 7.854, 4.656], [6.045, 6.706, 4.639], [6.922, 9.875, 4.596], [10.198, 8.361, 1.229], [0.847, 9.49, 6.045], [0.116, 4.849, 3.994]], "O": [[7.6, 6.524, 10.021], [0.865, 7.159, 0.748], [9.935, 7.391, 2.781], [6.74, 10.156, 2.56], [0.383, 0.742, 6.295], [6.371, 3.091, 10.527], [1.109, 3.249, 0.663], [2.636, 0.611, 0.882], [10.427, 4.618, 2.233], [3.263, 2.589, 10.325], [6.974, 2.507, 2.625], [2.658, 3.111, 3.625], [3.88, 9.426, 10.2], [1.323, 1.395, 2.765], [2.628, 8.357, 6.033], [8.724, 9.482, 3.909], [9.828, 8.859, 6.254], [7.508, 3.868, 7.924], [10.048, 0.337, 9.161], [4.814, 7.234, 9.176], [1.582, 10.542, 4.456], [8.29, 8.329, 1.038], [0.773, 2.461, 8.823], [1.345, 5.436, 5.472], [9.432, 5.788, 4.79], [7.254, 10.501, 6.388], [1.8, 5.901, 3.151], [7.324, 9.172, 8.97], [6.908, 6.779, 3.008], [8.26, 3.109, 5.253], [7.626, 1.243, 8.804], [2.103, 4.271, 7.703], [4.612, 2.439, 1.736], [8.468, 6.439, 7.473], [4.685, 3.703, 8.376], [2.344, 7.721, 8.829], [10.056, 8.007, 9.788], [6.183, 0.96, 4.332], [10.185, 4.199, 6.901], [7.532, 7.823, 5.398], [5.905, 8.185, 0.618], [7.998, 4.782, 1.223], [4.945, 6.925, 6.466], [0.603, 7.953, 4.684], [2.681, 1.978, 6.047], [5.564, 0.26, 0.584], [2.107, 5.431, 10.182], [5.211, 1.092, 8.74], [2.573, 8.613, 3.008], [6.828, 5.156, 5.441], [0.168, 3.078, 4.548], [9.222, 2.541, 10.554], [10.323, 5.189, 10.082], [5.45, 4.296, 3.458], [4.133, 6.57, 3.947], [3.787, 4.625, 5.505], [4.936, 9.57, 7.551], [0.453, 6.363, 7.701], [0.429, 9.802, 1.689], [1.049, 9.627, 7.832], [3.264, 4.492, 1.678], [2.54, 0.573, 8.746], [5.479, 8.784, 4.532], [3.891, 0.231, 2.998], [8.362, 0.127, 0.34], [5.629, 5.488, 1.016], [5.518, 2.644, 6.108], [3.552, 7.226, 0.861]], "Si": [[0.825, 4.973, 6.942], [4.524, 7.977, 10.581], [8.841, 1.108, 9.917]], "Ti": [[2.412, 7.458, 4.304], [2.137, 10.39, 2.582], [3.676, 4.717, 3.588], [0.708, 0.752, 8.154], [7.102, 6.484, 1.08], [1.415, 1.701, 4.725], [9.708, 4.124, 0.542], [8.407, 4.764, 6.669], [2.333, 6.024, 1.204], [5.458, 0.89, 2.436], [8.368, 7.563, 8.888], [6.169, 3.762, 1.409], [6.555, 10.509, 8.023], [6.274, 2.827, 8.782], [7.011, 9.786, 0.826], [1.879, 3.545, 9.681]]}}, "run_times": ["melt and quench on the learned potential PET-MAD-S 1.6 (with VASP's single points, to correct its pressure), 6 runs (96 to 99 atoms): 4,321 to 8,612 s each on 4 vCPUs (AMD EPYC, Intel Xeon).", "r²SCAN+rVV10 relaxation in VASP, 6 runs (96 to 99 atoms): 381 to 1,239 s each on 16 vCPUs (AMD EPYC, Intel Xeon).", "r²SCAN response to a field in VASP, 4 runs (96 to 99 atoms): 1,202 to 3,425 s each on 16 vCPUs (AMD EPYC, Intel Xeon).", "r²SCAN+rVV10 force constants in VASP, 4 runs (96 to 99 atoms): 835 to 1,593 s each on 16 vCPUs (AMD EPYC, Intel Xeon).", "r²SCAN+rVV10 elastic constants in VASP, 6 runs (96 to 99 atoms): 933 to 2,121 s each on 16 vCPUs (AMD EPYC, Intel Xeon).", "HSE06 levels in VASP, 4 runs (96 to 99 atoms): 212 to 252 s each on 16 vCPUs (AMD EPYC, Intel Xeon).", "r²SCAN optical spectrum in VASP, 4 runs (96 to 99 atoms): 545 to 1,225 s each on 16 vCPUs (AMD EPYC, Intel Xeon).", "r²SCAN response to a field in VASP (again, by damped steps, as the Born charges had missed their sum rule) (99 atoms): 2,941 s on 16 vCPUs (Intel Xeon)."]}